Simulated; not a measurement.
{"formula": "C12H4Cl8CrN2", "space_group": "C2/c", "property": "electric field gradients and quadrupole couplings", "method": {"name": "r²SCAN+rVV10", "program": "dft", "known_error": "In our tests on 74 crystals, 83 quadrupole couplings of various elements lay typically 10% from the measured ones, and within 25% four times in five, though small ones can be far off."}, "notes": ["The gradients are for atoms at rest. Vzz is the tensor's principal value of largest size. A coupling is the size of eQVzz/h, for the isotope's tabulated quadrupole moment Q (Stone, IAEA, INDC(NDS)-0833, 2021). A site's number counts its element's sites in the structure's order.", "Our tests had no ²H, and no ¹⁴N in a molecule. Where water or a CH₃, NH₃ or NH₄ group turns, a measured coupling is an average, and can be far smaller."], "caution": "Some of these results are doubtful; see the notes after them.", "values": {"sites": {"Cr": {"Vzz_1e21_V_per_m2": 4.62, "asymmetry": 0.97, "isotope": "53Cr", "quadrupole_coupling_size_MHz": 16.8, "highest_NQR_line_MHz": 9.61}, "C1": {"Vzz_1e21_V_per_m2": 2.04, "asymmetry": 0.4}, "C2": {"Vzz_1e21_V_per_m2": -2.93, "asymmetry": 0.72}, "C3": {"Vzz_1e21_V_per_m2": -1.39, "asymmetry": 0.33}, "C4": {"Vzz_1e21_V_per_m2": -3.36, "asymmetry": 0.42}, "C5": {"Vzz_1e21_V_per_m2": -2.97, "asymmetry": 0.6}, "C6": {"Vzz_1e21_V_per_m2": 2.02, "asymmetry": 0.3}, "N": {"Vzz_1e21_V_per_m2": -2.12, "asymmetry": 0.65, "isotope": "14N", "quadrupole_coupling_size_MHz": 1.05, "highest_NQR_line_MHz": 0.958}, "H1": {"Vzz_1e21_V_per_m2": 2.83, "asymmetry": 0.08, "isotope": "2H", "quadrupole_coupling_size_MHz": 0.195, "highest_NQR_line_MHz": 0.15}, "H2": {"Vzz_1e21_V_per_m2": 2.87, "asymmetry": 0.09, "isotope": "2H", "quadrupole_coupling_size_MHz": 0.198, "highest_NQR_line_MHz": 0.153}, "Cl1": {"Vzz_1e21_V_per_m2": 36.0, "asymmetry": 0.14, "Vzz_axis": "towards a neighbouring C", "isotope": "35Cl", "quadrupole_coupling_size_MHz": 71.1, "highest_NQR_line_MHz": 35.7}, "Cl2": {"Vzz_1e21_V_per_m2": 14.0, "asymmetry": 0.53, "Vzz_axis": "towards a neighbouring Cr", "isotope": "35Cl", "quadrupole_coupling_size_MHz": 27.7, "highest_NQR_line_MHz": 14.5}, "Cl3": {"Vzz_1e21_V_per_m2": 36.4, "asymmetry": 0.17, "Vzz_axis": "towards a neighbouring C", "isotope": "35Cl", "quadrupole_coupling_size_MHz": 71.8, "highest_NQR_line_MHz": 36.1}, "Cl4": {"Vzz_1e21_V_per_m2": 36.2, "asymmetry": 0.19, "Vzz_axis": "towards a neighbouring C", "isotope": "35Cl", "quadrupole_coupling_size_MHz": 71.6, "highest_NQR_line_MHz": 36.0}}}, "structure": {"cell": {"a": 14.111, "b": 8.542, "c": 14.307, "beta": 96.96}, "sites": [["Cr", "4e", 0, 0.1995, 0.25], ["C", "8f", 0.0062, 0.2679, 0.8989], ["C", "8f", 0.0314, 0.4165, 0.8724], ["C", "8f", 0.0322, 0.4555, 0.1273], ["C", "8f", 0.0837, 0.2457, 0.5724], ["C", "8f", 0.1211, 0.4839, 0.0942], ["C", "8f", 0.1475, 0.3686, 0.5677], ["N", "8f", 0.0133, 0.3128, 0.1607], ["H", "8f", 0.0551, 0.1709, 0.8959], ["H", "8f", 0.2172, 0.3505, 0.5453], ["Cl", "8f", 0.1182, 0.0608, 0.5427], ["Cl", "8f", 0.1286, 0.065, 0.2836], ["Cl", "8f", 0.1422, 0.4474, 0.8373], ["Cl", "8f", 0.199, 0.3306, 0.0918]], "relaxed_in": "r²SCAN+rVV10", "starting_structure": "a measured one from the Crystallography Open Database"}, "ground_state": {"method": "r²SCAN+rVV10", "program": "dft", "energy_above_hull_meV_per_atom": 308, "magnetic_order": "none"}, "notes_on_the_results": {"notes": ["By Löwdin's projections, Cl1's p orbital along the axis of Vzz holds 1.25 electrons, and the two across it 1.92 each on average; Cl3's p orbital along the axis of Vzz holds 1.25 electrons, and the two across it 1.92 each on average; Cl4's p orbital along the axis of Vzz holds 1.25 electrons, and the two across it 1.92 each on average. These counts move charge from anions to cations, so they compare only between sites with like neighbours, and to about 0.03 electron. In our tests such counts followed large changes of a gradient, but not always those of about 10%.", "Where the asymmetry is near 1, Vzz's sign and axis say little.", "The remaining notes are on the crystal's structure and ground state.", "In our tests on crystals of molecules, so narrow a gap in r²SCAN+rVV10 was typically 25 to 40% narrower than HSE06's."]}, "run_times": {"this_property": ["r²SCAN+rVV10 single point with electric field gradients (54 atoms, 50 k-points): 47 s on 16 vCPUs (Intel Xeon).", "r²SCAN+rVV10 single point (54 atoms, 50 k-points): 46 s on 16 vCPUs (Intel Xeon).", "Together these used 25 vCPU-minutes."]}}